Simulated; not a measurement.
{"formula": "Sr2Sn", "space_group": "Pnma", "property": "Seebeck coefficient against doping and temperature", "of": {"carriers": "holes"}, "method": {"name": "Boltzmann equation at a constant relaxation time, on HSE06's bands with spin–orbit coupling, as our own script fitted them to its levels and r²SCAN's", "program": "The DFT code and BoltzTraP2 26.3.1", "known_error": "In our tests on 16 doped crystals with gaps under 1 eV in r²SCAN, it missed 66 measured coefficients by 20 μV/K in the median, and nine in ten by under 70. Our checks add no k-points between the lines that a note describes, so a value can occasionally be off by several times what they show, above all where many bands cross near an edge, as in a supercell."}, "notes": ["The undoped values hang on the gap, and the coefficient above all on the assumption that electrons and holes have the same relaxation time. At 300 K they hold only for a perfect crystal, since a real one's defects can outnumber so few carriers.", "Each mass is that of one parabolic band with as many holes and the same conductivity or Seebeck coefficient. Those are of the holes alone, and count the undoped crystal's own among them.", "The values without an axis are for grains of all orientations side by side.", "While one sign of carrier conducts, the coefficient depends on how the relaxation time changes with energy, and not on its length. The second set of values has scattering in proportion to the density of states, which in doped crystals missed measurements by more, nearly always falling short, and sometimes had the wrong sign.", "The highest power factor is sought among the dopings of 10¹⁷ to 10²¹ per cm³ that give the coefficient the carriers' own sign, and leave the Fermi level within 0.5 eV of the gap.", "Doping only moves the Fermi level in the static crystal's bands, which is crude at 10²¹ per cm³. Phonon drag and polarons are left out, and whether the crystal can be so doped or so heated isn't calculated."], "caution": "Some of these results are doubtful; see the notes after them.", "values": {"net_doping_per_cm3": [1e+18, 1e+19, 1e+20, 1e+21], "seebeck_coefficient_microvolt_per_K": {"300 K": [428, 237, 91, 12], "600 K": [500, 336, 159, 42], "900 K": [-96, 327, 217, 78]}, "seebeck_coefficient_with_scattering_by_density_of_states_microvolt_per_K": {"300 K": [367, 176, 36, -60], "600 K": [384, 266, 90, -47], "900 K": [-211, 194, 140, -18]}, "seebeck_coefficient_by_axis_microvolt_per_K": {"a": {"300 K": [424, 232, 86, -26], "600 K": [516, 328, 148, -6], "900 K": [226, 363, 195, 26]}, "b": {"300 K": [444, 253, 110, 75], "600 K": [408, 380, 210, 121], "900 K": [-347, 224, 293, 160]}, "c": {"300 K": [454, 263, 107, 64], "600 K": [490, 358, 175, 92], "900 K": [-307, 268, 245, 123]}}, "conductivity_over_relaxation_time_1e18_per_ohm_m_s": {"300 K": [0.071, 0.68, 5.1, 17], "600 K": [0.051, 0.48, 4.0, 15], "900 K": [0.18, 0.35, 2.8, 13]}, "conductivity_over_relaxation_time_by_axis_1e18_per_ohm_m_s": {"a": {"300 K": [0.18, 1.7, 12, 31], "600 K": [0.12, 1.1, 9.2, 28], "900 K": [0.23, 0.73, 6.0, 23]}, "b": {"300 K": [0.019, 0.19, 1.7, 14], "600 K": [0.019, 0.16, 1.5, 13], "900 K": [0.22, 0.19, 1.4, 11]}, "c": {"300 K": [0.016, 0.16, 1.6, 5.8], "600 K": [0.015, 0.14, 1.2, 6.0], "900 K": [0.097, 0.12, 0.92, 5.5]}}, "undoped_seebeck_coefficient_microvolt_per_K": {"300 K": -236, "600 K": -196, "900 K": -205}, "undoped_seebeck_coefficient_with_scattering_by_density_of_states_microvolt_per_K": {"300 K": -694, "600 K": -384, "900 K": -260}, "undoped_seebeck_coefficient_by_axis_microvolt_per_K": {"a": {"300 K": 653, "600 K": 299, "900 K": 126}, "b": {"300 K": -943, "600 K": -531, "900 K": -391}, "c": {"300 K": -540, "600 K": -413, "900 K": -384}}, "undoped_conductivity_over_relaxation_time_1e18_per_ohm_m_s": {"300 K": 2.3e-05, "600 K": 0.016, "900 K": 0.2}, "undoped_conductivity_over_relaxation_time_by_axis_1e18_per_ohm_m_s": {"a": {"300 K": 2.8e-05, "600 K": 0.018, "900 K": 0.21}, "b": {"300 K": 3.2e-05, "600 K": 0.022, "900 K": 0.26}, "c": {"300 K": 7.9e-06, "600 K": 0.0074, "900 K": 0.11}}, "undoped_carriers_of_each_sign_per_cm3": {"300 K": 120000000000000.0, "600 K": 1.1e+17, "900 K": 1.9e+18}, "fermi_level_below_the_valence_band_top_eV": {"300 K": [-0.07, 0.0, 0.1, 0.31], "600 K": [-0.2, -0.08, 0.06, 0.27], "900 K": [-0.31, -0.19, -0.01, 0.23]}, "conductivity_mass_in_electron_masses": {"300 K": [0.4, 0.41, 0.56, 1.7], "600 K": [0.58, 0.59, 0.71, 1.8], "900 K": [0.89, 0.9, 1.0, 2.1]}, "seebeck_mass_in_electron_masses": {"300 K": [0.6, 0.61, 0.69, 0.4], "600 K": [0.68, 0.68, 0.71, 0.7], "900 K": [0.78, 0.78, 0.8, 0.91]}, "highest_power_factor_over_relaxation_time_1e10_W_per_m_K2_s": {"300 K": 4.6, "600 K": 10, "900 K": 14}, "doping_at_that_power_factor_per_cm3": {"300 K": 4e+19, "600 K": 9e+19, "900 K": 2e+20}, "seebeck_coefficient_at_that_power_factor_microvolt_per_K": {"300 K": 146, "600 K": 164, "900 K": 173}, "gap_of_these_bands_eV": 0.57}, "structure": {"cell": {"a": 8.462, "b": 5.377, "c": 10.102}, "sites": [["Sr", "4c", 0.0205, 0.25, 0.1793], ["Sr", "4c", 0.1544, 0.25, 0.5745], ["Sn", "4c", 0.2518, 0.25, 0.8941]], "relaxed_in": "r²SCAN", "starting_structure": "a measured one from the Crystallography Open Database"}, "ground_state": {"method": "r²SCAN", "program": "dft", "energy_above_hull_meV_per_atom": 0, "magnetic_order": "none"}, "notes_on_the_results": {"notes": ["The bands are r²SCAN's, corrected by a fit to HSE06's own levels at 48 k-points. Near the edges the fit misses a point that is left out of it by about 7 meV, on average.", "The bands have a gap of 0.57 eV, against a gap of 0.50 eV in r²SCAN with spin–orbit coupling. HSE06 was made self-consistent on a thin k-mesh, which can widen a narrow gap by about 0.05 eV.", "Within 0.3 eV of their top, the valence bands have maxima at Γ (one valley).", "The sums count the calculated bands' states within 1.2 eV of the band edges, with BoltzTraP2's limit on the Fermi function's argument (fd._FD_XMAX) set to 60. For the second set, our script finds the mean squared velocity at each energy in bins of 0.005 meV, on up to eight randomly shifted k-meshes.", "BoltzTraP2 interpolated the bands from 542 k-points that symmetry leaves distinct, and misses further points near the edges by about 1 meV. The crystal's lattice planes lie up to 10.1 Å apart, so each k-point near a band edge was put on a line of 12 across the zone, at right angles to those planes. As a check, the sums were repeated with lines of half as many, and with a Fourier series that is smoother from one line to the next, each time with other random shifts. That changes the given tables of Seebeck coefficients and conductivities by 4% or less, with a coefficient's size taken as at least 86 μV/K and at most 500.", "The undoped crystal's own electrons and holes change the coefficient by 10 μV/K or more up to 10¹⁸ per cm³ at 600 K and up to 10¹⁹ at 900 K, and the second set's often at heavier doping and lower temperature too. Those values, of which some even have their sign reversed, hang on the gap, and on giving electrons and holes the same relaxation time.", "The remaining notes are on the crystal's structure and ground state.", "Learned potentials relaxed some other structures of this formula and put them higher, and DFT didn't calculate them, so one may still be lower.", "At its size, the gap in r²SCAN is typically 20 to 40% too narrow, by our tests, and can be under half the real one."]}, "run_times": {"this_property": ["r²SCAN+SOC single point with band energies, 10 runs (12 atoms, 54 k-points): from 17 s (bands at 6 k-points) to 6.2 min (bands at 96 k-points) on 16 vCPUs, summing to 17 min.", "Gaussian-process model of a hybrid's correction to the bands, 4 runs: 2 s each on 4 vCPUs (AMD EPYC), summing to 8 s.", "HSE06+SOC single point with band energies, 4 runs (12 atoms, 12 k-points, light settings): from 1.8 min (bands at 9 k-points) to 2.7 min (bands at 12 k-points) on 32 vCPUs (AMD EPYC), summing to 9.1 min.", "BoltzTraP2, band interpolation and Boltzmann transport, 3 runs (12 atoms, 16 bands): from 24 s (542 irreducible k-points) to 27 s (442 irreducible k-points) on 4 vCPUs (Intel Xeon), summing to 78 s.", "BoltzTraP2, band interpolation and search for valleys (12 atoms, 16 bands, 164 irreducible k-points): 5 s on 4 vCPUs (Intel Xeon).", "Together these used 9.5 vCPU-hours."]}}